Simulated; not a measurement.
{"formula": "Ba2P2Se6", "space_group": "P2_1/c", "property": "lattice thermal conductivity", "of": {"temperature_K": 600}, "method": {"name": "the phonons' Boltzmann equation with three-phonon, four-phonon and isotope scattering, and wave-like tunnelling between branches, on forces from r²SCAN+rVV10", "program": "The DFT code, phono3py 4.13 and FourPhonon 1.3, with our own scripts for the force constants", "known_error": "In our test of r²SCAN near 300 K on 7 crystals with such strongly damped phonons, it was typically a factor of 1.4 from the measured value, and mostly too low."}, "notes": ["The conductivity is a mean over directions, for the perfect lattice as it is at 0 K, whether or not that survives to this temperature.", "The force constants were fitted to the forces in 70 randomly displaced supercells, with Born charges found by perturbation theory with r²SCAN.", "The strongest bonds set the cubic forces' share, which says little of a loosely held atom.", "The carriers' medians are weighted by the heat that each mode carries, and that of the free path needn't be the product of the other two. These medians follow whichever modes still carry the heat, so more scattering can raise them.", "Branches are counted from the lowest at each wavevector.", "The phonons' mesh has 315 wavevectors, and a listed mode's share of the heat is that of all its equivalent wavevectors together. The modes nearest Γ also stand for the longer waves that the mesh misses, so their shares, and those of the lowest frequencies, depend on the mesh.", "Tunnelling between branches is in the conductivity, and is left out of the shares of the heat and of the medians.", "An element's sites are numbered in the order in which the structure lists them.", "Wavevectors q are in the reciprocal axes of the conventional cell.", "The remaining notes are on the crystal's structure and ground state.", "The gap in r²SCAN+rVV10 is typically 20 to 30% too narrow, by our tests."], "caution": "Some of these results are doubtful; see the notes after them.", "structure": {"cell": {"a": 7.045, "b": 7.857, "c": 12.437, "beta": 123.68}, "sites": [["Ba", "4e", 0.2099, 0.0921, 0.2499], ["P", "4e", 0.1049, 0.6117, 0.0598], ["Se", "4e", 0.1455, 0.2022, 0.9633], ["Se", "4e", 0.2839, 0.7063, 0.9734], ["Se", "4e", 0.3257, 0.5175, 0.2571]], "relaxed_in": "r²SCAN+rVV10", "starting_structure": "a measured one from the Crystallography Open Database"}, "values": {"conductivity_W_per_m_K": 0.58, "conductivity_by_axis_W_per_m_K": {"a": 0.53, "b": 0.48, "c": 0.72}, "principal_conductivities_W_per_m_K": [0.48, 0.51, 0.74], "isotopically_pure_conductivity_W_per_m_K": 0.58, "conductivity_in_100_nm_grains_W_per_m_K": 0.49, "conductivity_by_axis_within_one_100_nm_grain_W_per_m_K": {"a": 0.46, "b": 0.41, "c": 0.62}, "frequency_below_which_heat_is_carried_in_100_nm_grains_cm-1": {"50%": 26, "90%": 71}, "percent_of_heat_by_the_lowest_three_branches_in_100_nm_grains": 74, "lattice_thermal_diffusivity_mm2_per_s": 0.41, "isochoric_heat_capacity_MJ_per_m3_K": 1.41, "heat_carriers": {"median_free_path_nm": 15, "median_speed_km_per_s": 1.6, "median_lifetime_ps": 7.8, "percent_of_heat_capacity_that_carries_half_the_heat": 0.45}, "frequency_below_which_heat_is_carried_cm-1": {"50%": 23, "90%": 66}, "percent_of_heat_by_frequency_cm-1": {"0 to 10": 6, "10 to 20": 29, "20 to 30": 33, "30 to 40": 11, "40 to 50": 6, "50 to 60": 3, "60 to 70": 4, "70 to 80": 3, "80 to 90": 1, "over 90": 5}, "percent_of_heat_by_branch": {"1": 27, "2": 27, "3": 25, "4": 3, "5": 2, "6": 2, "7 to 60": 14}, "modes_that_carry_the_most_heat": [{"branch": 3, "at": "q = (0, 0, 1/5)", "equivalent_wavevectors": 2, "frequency_cm-1": 21, "speed_km_per_s": 3.1, "lifetime_ps": 20, "percent_of_heat": 3.8}, {"branch": 3, "at": "q = (0, 1/7, 0)", "equivalent_wavevectors": 2, "frequency_cm-1": 15, "speed_km_per_s": 2.4, "lifetime_ps": 25, "percent_of_heat": 3.0}, {"branch": 1, "at": "q = (0, 1/7, 0)", "equivalent_wavevectors": 2, "frequency_cm-1": 8, "speed_km_per_s": 1.4, "lifetime_ps": 67, "percent_of_heat": 2.6}, {"branch": 3, "at": "q = (1/9, 0, −1/5)", "equivalent_wavevectors": 2, "frequency_cm-1": 22, "speed_km_per_s": 3.5, "lifetime_ps": 11, "percent_of_heat": 2.6}, {"branch": 3, "at": "q = (1/9, 1/7, −1/5)", "equivalent_wavevectors": 4, "frequency_cm-1": 28, "speed_km_per_s": 3.1, "lifetime_ps": 7.1, "percent_of_heat": 2.4}, {"branch": 3, "at": "q = (1/9, 1/7, 0)", "equivalent_wavevectors": 4, "frequency_cm-1": 25, "speed_km_per_s": 2.7, "lifetime_ps": 9.0, "percent_of_heat": 2.3}, {"branch": 1, "at": "q = (1/9, 0, 0)", "equivalent_wavevectors": 2, "frequency_cm-1": 9, "speed_km_per_s": 1.4, "lifetime_ps": 58, "percent_of_heat": 2.2}, {"branch": 2, "at": "q = (0, 1/7, 0)", "equivalent_wavevectors": 2, "frequency_cm-1": 14, "speed_km_per_s": 2.2, "lifetime_ps": 21, "percent_of_heat": 2.2}], "heat_capacity_weighted_anharmonic_linewidth_percent_of_frequency": 5.4, "cubic_forces_at_classical_thermal_displacements_percent_of_harmonic": 24, "four_phonon_percent_of_heat_carrying_phonons_scattering": 14, "tunnelling_percent_of_conductivity": 28}, "ground_state": {"method": "r²SCAN+rVV10", "program": "dft", "energy_above_hull_meV_per_atom": 0, "magnetic_order": "none"}, "notes_on_the_results": {"notes": ["The direction of the lowest principal value lies along b.", "The conductivity would be 22% higher without four-phonon scattering, and unchanged in the relaxation-time approximation.", "Our own correction for the longest sound waves, which phono3py's mesh samples poorly, gives 13% of the conductivity.", "The grains' walls are taken to scatter every phonon. The conductivity in grains includes 0.16 W/(m K) of tunnelling, which was calculated again with the walls' scattering added to the modes' widths. The values by axis within one grain include tunnelling.", "Tunnelling isn't calculated again for the mean values without four-phonon scattering and with one isotope of each element, but is held at 0.16 W/(m K).", "By the fitted force constants, the lowest optical mode at Γ is 45 cm⁻¹, with 54% of its kinetic energy on Ba and 44% on Se (18% on Se1 and 16% on Se2); and the lowest mode of the waves that double the cell, at q = (1/2, 0, 0), is 25 cm⁻¹, moving the atoms mostly along b, with 58% of its kinetic energy on Se (23% on Se1 and 22% on Se3) and 35% on Ba. Under 40 cm⁻¹ the fit can be off by tens of cm⁻¹, and can hide a weak instability. A mode can be low because its atoms are heavy, so these shares needn't show which atom is held most loosely.", "At 600 K its phonons are strongly damped. Heat then also shifts their frequencies, which is left out, and can change the value by a third or more.", "A separate calculation of its harmonic spectrum, by frozen waves, found no imaginary mode at its own wavevectors.", "The remaining notes are on the crystal's structure and ground state.", "Learned potentials relaxed some other structures of this formula and put them higher, and DFT didn't calculate them, so one may still be lower."]}, "run_times": {"this_property": ["Drawing of randomly displaced supercells: 2 s on 4 vCPUs (AMD EPYC).", "r²SCAN+rVV10 single point, 74 runs: from 14 s (60 atoms, 4 k-points) to 77 s (100 atoms, 9 k-points) on 16 vCPUs (AMD EPYC), summing to 39 min.", "r²SCAN DFPT permittivity and Born charges with their ground state (20 atoms, 36 k-points, further k-points of its own for the field's response): 67 s on 16 vCPUs (AMD EPYC).", "phono3py and FourPhonon, phonon Boltzmann transport with three-phonon scattering and randomly sampled four-phonon processes, after a fit of force constants to given forces (20 atoms, 315 three-phonon q-points): 5.4 min on 16 vCPUs (AMD EPYC).", "Together these used 12 vCPU-hours."]}}